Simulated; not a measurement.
{"formula": "Y3Al5O12", "space_group": "Ia-3d", "property": "the gap in a hybrid that is tuned to an exact condition in this crystal", "method": {"name": "an optimally tuned hybrid, starting from the crystal as relaxed in r²SCAN", "program": "Our DFT code; Quantum ESPRESSO 7.5 and the patched development version 8.0dev_s227 for the tuning; Wannier90 4.0.3", "run_in": "an optimally tuned hybrid with spin–orbit coupling", "in_general": "It is a PBE-based variant of Wing et al.'s hybrid (arXiv:2012.03278). Exact exchange has a share 1/ε∞ at long range. At short range it is tuned until removing an electron from a valence Wannier function costs its level's depth. Elements beyond Ni bring spin–orbit coupling. On 16 simple solids' measured cells, ours missed measured gaps by 0.13 eV on average, 0.4 at worst, allowing for omitted zero-point motion. Quantum ESPRESSO gives the energies, Wannier90 the function, pydefect the images' term and our DFT code the bands. Our own scripts find the share and the function's level and spread, and take spin–orbit coupling and off-mesh edges from a simpler hybrid.", "caveats": ["With r²SCAN's permittivity in place of a hybrid's, this version's gaps lay 0.1 eV under the published method's on average in 16 solids, and 0.3 eV under at most."]}, "notes": ["The crystal as relaxed in r²SCAN was calculated, with no atom moved, in a hybrid based on PBE whose share of exact exchange changes smoothly with the distance between electrons, from one value to another, and is half-way at 1.3 Å. That distance, set by a range parameter of 0.2 per bohr, is held fixed. Quantum ESPRESSO and Wannier90 tuned the share, and our DFT code gave the bands.", "The share at short range was tuned on a Wannier function of the topmost isolated valence bands (36 per formula unit), the one whose mean level was highest in a first trial. Its centre is at O, and its spread is 1.05 Å².", "This is the gap of a rigid lattice. Zero-point motion narrows MgO's by 0.5 eV and LiF's by 1.2 (Miglio et al., arXiv:2011.12765; Engel et al., arXiv:2205.04265)."], "structure": {"cell": {"a": 12.01}, "sites": [["Y", "24c", 0.125, 0, 0.25], ["Al", "16a", 0, 0, 0], ["Al", "24d", 0.375, 0, 0.25], ["O", "96h", 0.0307, 0.0504, 0.6489]], "relaxed_in": "r²SCAN", "starting_structure": "a measured one from the Crystallography Open Database"}, "values": {"band_gap_by_the_optimally_tuned_hybrid_in_eV": 7.61, "excess_of_the_least_direct_gap_over_the_band_gap_by_the_optimally_tuned_hybrid_in_eV": 0, "tuned_share_of_exact_exchange_at_short_range_in_%": 32.6, "spread_of_the_Wannier_function_that_it's_tuned_on_in_Å²": 1.05}, "notes_on_the_results": {"notes": ["At long range the share is 29.4%, the inverse of the electronic permittivity, which by perturbation theory in r²SCAN is 3.40.", "In exact theory, taking an electron out of the highest filled level costs just that level's depth. A solid's bands are too spread out to show whether a hybrid obeys this, so it is asked of the function. In a cell of 80 atoms, with 0.64 eV added for the hole's periodic images, taking the electron out cost 0.03 eV more than the depth at a share of 32%, and 0.15 eV less than the depth at a share of 36%. A straight line through those gives the tuned share, 32.6%. An error of a tenth in the images' term would move that by 1.5 points.", "Band gap in the tuned hybrid, with spin–orbit coupling: 7.61 eV, direct, at Γ. Without the coupling the band gap is 7.62 eV."]}, "run_times": {"this_calculation": ["Our DFT code, r²SCAN DFPT permittivity and Born charges with their ground state (80 atoms, 3×3×3 k-mesh, further k-points of its own for the field's response): 52 s on 16 vCPUs (Intel Xeon).", "pydefect, image-charge correction: 3 s on 4 vCPUs (AMD EPYC).", "Our DFT code, PBE-based global hybrid single point with band energies (80 atoms, 2×2×2 k-mesh, bands at 1 k-point): 4.0 min on 32 vCPUs (Intel Xeon).", "Our DFT code, range-separated hybrid single point (80 atoms, 2×2×2 k-mesh): 4.7 min on 16 vCPUs (Intel Xeon).", "Our DFT code, r²SCAN+SOC single point with band energies (80 atoms, 2×2×2 k-mesh, with a search for the band edges over many further k-points): 34 s on 16 vCPUs (AMD EPYC).", "Our DFT code, PBE-based global hybrid+SOC single point (80 atoms, 2×2×2 k-mesh): 22 min on 32 vCPUs (Intel Xeon)."]}}